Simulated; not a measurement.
{"formula": "CaNiSbO(PO4)2", "space_group": "Pnma", "property": "relaxed structure and formation energy", "method": {"name": "r²SCAN+U (U = 2.4 eV on Ni)", "program": "dft", "known_error": "On oxides and halides with a U in our tests, it missed measured formation enthalpies by 0.03 eV per atom and volumes by 1% on average. Its competing phases and elements may have used any of our builds. Put on one zero, their energies agreed within 0.13 meV per atom in nine of ten, but about one magnetic run in fifty ended in another state."}, "notes": ["A learned potential took the relaxation's first steps, and DFT finished it. No distortion of lower symmetry was looked for, except any that an order of spins or orbitals brings, so the crystal may be unstable against one.", "The values with spin–orbit coupling rest on a further run, with no atom moved and the spins started along c. All the others leave it out.", "The hull is built from a list of measured and predicted phases of these elements, in the same method. Most of those were relaxed by a learned potential and then loosely by DFT, which in a few left the potential's cell as it was.", "The energies of the metals with a U, and of O₂, F₂ and Cl₂, each have a shift that is fitted to measured formation enthalpies.", "A label such as P1 counts that element's sites, in the structure's order.", "In our tests on oxides of divalent Mn or Ni, the gap in r²SCAN with a U was mostly too narrow, by up to 1.8 eV.", "r²SCAN+U can choose the wrong magnetic order, or give one to a crystal that really has none."], "caution": "Some of these results are doubtful; see the notes after them.", "structure": {"cell": {"a": 14.59, "b": 6.61, "c": 7.159}, "sites": [["Ca", "4c", 0.2057, 0.25, 0.1052], ["Ni", "4a", 0, 0, 0], ["Sb", "4c", 0.1182, 0.25, 0.6359], ["P", "4c", 0.3161, 0.25, 0.6075], ["P", "4c", 0.4241, 0.25, 0.1346], ["O", "4c", 0.0671, 0.25, 0.8823], ["O", "4c", 0.2487, 0.25, 0.4385], ["O", "4c", 0.2469, 0.25, 0.7769], ["O", "4c", 0.4842, 0.25, 0.3085], ["O", "4c", 0.479, 0.25, 0.953], ["O", "8d", 0.1268, 0.5571, 0.1139], ["O", "8d", 0.143, 0.5678, 0.6335]], "relaxed_in": "r²SCAN+U (U = 2.4 eV on Ni)", "before_relaxation": {"source": "a calculated one from the Materials Project", "space_group": "Pnma", "cell": {"a": 14.703, "b": 6.679, "c": 7.409}, "sites": [["Ca", "4c", 0.2069, 0.25, 0.1019], ["Ni", "4a", 0, 0, 0], ["Sb", "4c", 0.1194, 0.25, 0.6445], ["P", "4c", 0.3157, 0.25, 0.6111], ["P", "4c", 0.4257, 0.25, 0.1421], ["O", "4c", 0.0662, 0.25, 0.886], ["O", "4c", 0.2453, 0.25, 0.4499], ["O", "4c", 0.2498, 0.25, 0.7814], ["O", "4c", 0.4814, 0.25, 0.3175], ["O", "4c", 0.4851, 0.25, 0.9714], ["O", "8d", 0.1273, 0.5565, 0.1137], ["O", "8d", 0.1422, 0.5695, 0.634]]}}, "values": {"formation_energy_eV_per_atom": -2.301, "energy_above_hull_meV_per_atom": 94, "band_gap_eV": 0.32, "gap_is_direct": false, "least_direct_gap_eV": 0.88, "density_g_per_cm3": 4.1, "volume_Å3_per_atom": 12.33, "magnetic_order": "antiferromagnetic", "kind_of_order_is_decided_in_this_method": true, "net_moment_μB_per_formula_unit": 0.0, "formation_energy_with_spin_orbit_eV_per_atom": -2.298, "band_gap_with_spin_orbit_eV": 0.32, "dimensions_of_bonding": 3, "is_polar": false, "nearest_neighbours_Å": {"P–O": 1.52, "Sb–O": 1.91, "Ni–O": 2.06, "Ca–O": 2.33}, "neighbours": {"Ca": "7 O at 2.33 to 2.58 Å [1 more O at 3.29 Å]", "Ni": "6 O (2 at 2.06, 2 at 2.10 and 2 at 2.16 Å) [NiO₆ octahedron, angles 73 to 107°]", "Sb": "6 O (1 at 1.91, 4 at 2.13 and 1 at 2.37 Å)", "P1 and P2": "4 O at 1.52 to 1.58 Å", "O1": "1 Sb at 1.91 Å, 2 Ni at 2.10 Å and 1 Ca at 2.58 Å", "O2, O3 and O7": "1 P at 1.55 to 1.58 Å, 1 Sb at 2.13 to 2.37 Å and 1 Ca at 2.43 to 2.52 Å", "O4": "1 P at 1.52 Å and 2 Ni at 2.16 Å", "O5": "1 P at 1.53 Å and 1 Sb at 2.13 Å (P–O–Sb 139°)", "O6": "1 P at 1.52 Å, 1 Ni at 2.06 Å (P–O–Ni 129°) and 1 Ca at 2.33 Å"}, "shortest_distances_of_other_pairs_Å": {"Ni–Ni": 3.31, "Ca–Ni": 3.51, "Ni–Sb": 3.53, "Ca–Sb": 3.59}, "lowest_mixture_of_other_formulas": [{"formula": "Ca2P2O7", "space_group": "P4_1", "share_of_atoms": 0.393, "formation_energy_eV_per_atom": -3.098}, {"formula": "Ni3(PO4)2", "space_group": "P2_1/c", "share_of_atoms": 0.232, "formation_energy_eV_per_atom": -1.996, "structure_is_from": "the Materials Project"}, {"formula": "SbPO4", "space_group": "P2_1/m", "share_of_atoms": 0.214, "formation_energy_eV_per_atom": -2.124, "structure_is_from": "the Materials Project"}, {"formula": "NiSb2O6", "space_group": "P4_2/mnm", "share_of_atoms": 0.161, "formation_energy_eV_per_atom": -1.619, "structure_is_from": "the Materials Project"}], "energy_above_that_mixture_meV_per_atom": 94}, "notes_on_the_results": {"notes": ["Through its 7 O, Ca shares edges with 2 Ni, 1 Sb and 1 P, and corners with 3 Sb and 4 P. Through its 6 O, Ni shares edges with 2 Ca and 2 Ni, and corners with 2 Sb and 4 P. Through its 6 O, Sb shares edges with 1 Ca and 1 P, and corners with 3 Ca, 2 Ni and 3 P. Through its 4 O, P1 shares an edge with 1 Sb, and corners with 4 Ca and 2 Ni. Through its 4 O, P2 shares an edge with 1 Ca, and corners with 2 Ni and 3 Sb.", "The formation energy is relative to fcc Ca, Ni's fitted energy, rhombohedral Sb, black P (measured enthalpies usually start from red P or else from white P, which lies higher) and O₂'s fitted energy.", "No other structure of this formula was found to lie lower.", "Occupations of the d shells' natural orbitals, out of 1 for each spin, with U = 2.4 eV on Ni: Ni, majority 1.00 × 4, 0.99 and minority 1.00 × 2, 0.99, 0.13, 0.10.", "The electrons with a U may settle in several states, and this is the lowest that a search found in this cell.", "The band gap is indirect, from a point near k = (0.44, 0.48, 0.49) to the zone-boundary point k = (0, 0, 0.5). The least direct gap lies at the zone-boundary point k = (0.5, 0, 0.5). Here k is in the reciprocal axes of the conventional cell."]}, "run_times": {"relaxation_and_ground_state": ["The learned potential PET-OMat, first guess at the structure, which DFT may not use (56 atoms): 15 s on 4 vCPUs (AMD EPYC).", "r²SCAN+U single point, 22 runs: from 18 s (56 atoms, 8 k-points, spin-polarised, light settings) to 3.8 min (112 atoms, 32 k-points, spin-polarised, light settings) on 16 vCPUs, summing to 37 min.", "r²SCAN+U search for the lowest filling of the orbitals, 2 runs (56 atoms, 4 k-points, spin-polarised, light settings): 67 s to 19 min each on 4 vCPUs (Intel Xeon).", "r²SCAN+U relaxation, 2 runs (56 atoms, spin-polarised, 7 steps): 2.0 min (24 k-points) and 4.0 min (60 k-points) on 16 vCPUs (Intel Xeon).", "r²SCAN+U single point with band energies, 7 runs (56 atoms, spin-polarised): from 43 s (18 k-points, bands at 16 k-points) to 5.1 min (60 k-points, bands at 90 k-points) on 16 vCPUs, summing to 17 min.", "r²SCAN+U+SOC single point with band energies (56 atoms, 18 k-points, bands at 16 k-points): 5.8 min on 16 vCPUs (Intel Xeon).", "Together these used 19 vCPU-hours."]}}